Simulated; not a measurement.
{"property": "binding of a point defect to a dislocation", "host": "GaP", "host_structure": "zinc-blende", "dislocation": "Lomer edge dislocation", "burgers_vector": "1/2⟨110⟩, 3.86 Å long", "line": "⟨110⟩", "glide_plane": "{001}", "core": "P core", "form": "5/7 ring (rings as seen along the line)", "defect": "interstitial Ni", "series": ["Interstitials at the Lomer edge dislocation (P core) in GaP, by defect", "Interstitial Ni at the dislocations of GaP, by dislocation"], "definition": "The defect's energy in the perfect crystal less that at its best place found at the core, each over the same cell without it, so that a positive value means attraction. The defect is defined by the atoms added and removed, and may take any shape. The main value has the Fermi level at the middle of each method's own gap, and on each side the charge that HSE06 makes stable there, among those found. The cores' own bands keep their filling.", "cell": "A periodic cell of 560 atoms, 15.4 Å long along the line, has two straight dislocations of opposite sign. Each lies 19 Å from the nearest other, and the cell was strained to cancel its mean stress, except along the line. The two cores are chemically unlike, and can carry opposite charges, which shifts each one's electrostatic potential. One dislocation takes the defect.", "method": "Plane-wave PAW DFT in our DFT code, at 0 K, with no vibrations or spin–orbit coupling. Every run has a cutoff of 330 eV (the middle of its fade, and below the program's default for many elements) and Gaussian smearing of 0.01 eV. r²SCAN relaxed the structures, at its own lattice. The values in HSE06 and a dielectric-dependent r²SCAN hybrid (10.7% exact exchange, which is 1/ε∞ in r²SCAN) are single points on those. Each supercell's energy follows our DFT code's search for lower electronic states, magnetic ones included. The reference is a perfect supercell of 576 atoms with the same length along the line. Forces are under 0.02 eV/Å, at the k-point (¼, ¼, ¼). Charged cells have Kumagai and Oba's correction, with r²SCAN's static permittivity (a mean of 11.4), and the two cells are aligned by the potential at the atoms farthest from the cores. A charge counts only where our own test finds its carriers bound to the defect, and not spread through the cell or along a core. A carrier that only a hybrid's own relaxation would trap is missed.", "search": "At the core the learned potential PET-OMat made 96 relaxations, from unlike hollows and other places and from random leaps. At each charge of the main search another learned potential relaxed 76 starts. In 160 more in all, the interstitial had changed places with a near atom. DFT relaxed 28 structures: the lowest of those, and at other charges its own lowest and some with a bond opened, and some for their likeness to the crystal's best. The perfect crystal was searched likewise, with 13 in DFT.", "known_errors": "This kind of calculation missed its small check against measurements. In Si, r²SCAN binds neutral O 44% and neutral B 90% more strongly than measured, and neutral Au 53% more weakly, though measurements average over sites. A weaker check of sites, mostly against images of nitride alloys, passed with 9 of 10: in eight cases in GaN, AlN and diamond (four from one experiment) r²SCAN puts the solute on the observed side of the core, as its size alone would, and in GaN it picks the dislocation that gathers more Al, but not the one that gathers more Mg. Binding energies in other hosts, and the charge levels, are unchecked. In 15 repeats, a cell with 1.8 times the atoms changed r²SCAN's binding by 0.025 eV (3%) on average, and by up to 0.08 eV (20%) for a charged dopant in GaAs. In 5, a longer line changed it by 0.016 eV (1%) on average. In 29 random cases, two searches from different seeds, one twice as wide and neither with exchanges of atoms, gave main values within 0.05 eV in 25. For a vacancy and an interstitial in SiC they differed by 0.6 and 0.7 eV (19 and 66%). In 6 cases the energy at some charge differed by over 0.1 eV, so the other charges and the levels are less sure. On 67 bindings in 14 semiconductors, r²SCAN in VASP differed by 0.024 eV (2%) on average, and at most by 0.18 eV (43%), for Cu in InP. That leaves out five in which VASP ended in another spin state, and those in which it gave no value. In 58 tests of r²SCAN, PBEsol and RPBE on small cells, these settings gave forces within 0.5% of those at 600 eV with the default cores.", "doubts": ["Some of these results are doubtful; see the notes after them."], "charge": {"at_the_core": 0, "in_the_perfect_crystal": 0}, "binding_energy_eV": {"r²SCAN": 0.6, "HSE06": 0.54, "dielectric-dependent r²SCAN hybrid": 0.6}, "by_charge": {"+2": {"r²SCAN at the core": "leaves holes in a band", "r²SCAN in the perfect crystal": "leaves holes in a band"}, "+1": {"r²SCAN at the core": "leaves holes in a band", "r²SCAN in the perfect crystal": "3 P + 3 Ga at 2.24–2.48 Å, 1.0 μB"}, "0": {"r²SCAN at the core": "3 P + 2 Ga at 2.23–2.38 Å, 0.0 μB", "r²SCAN in the perfect crystal": "3 P + 3 Ga at 2.26–2.43 Å, 0.0 μB"}, "−1": {"r²SCAN at the core": "3 P + 1 Ga at 2.23–2.27 Å, 1.0 μB", "r²SCAN in the perfect crystal": "3 P + 1 Ga at 2.17–2.28 Å, 1.0 μB, and metastable, as freeing carriers to a band gains 0.97 eV"}, "−2": {"r²SCAN at the core": "2 P + 3 Ga at 2.19–2.41 Å, 0.0 μB", "r²SCAN in the perfect crystal": "3 P + 1 Ga at 2.14–2.24 Å, 0.0 μB, and metastable, as freeing carriers to a band gains 0.79 eV"}, "−3": {"r²SCAN at the core": "2 P + 3 Ga at 2.17–2.38 Å, 1.0 μB, but not stable while the clean core is neutral, so the core itself may hold these carriers", "r²SCAN in the perfect crystal": "not calculated"}}, "charge_levels": {"about": "Transitions between the charges that count, in eV above the perfect crystal's valence edge, so with no shallow, hydrogen-like ones. HSE06 has only the charges that r²SCAN makes stable in or near its gap, at the core or in the crystal. The core's are given only within the window in which the clean core stays neutral, as judged by the clean array's bands and by opening a bond to trap two carriers.", "r²SCAN": {"crystal's_gap": 1.85, "in_the_perfect_crystal": {"+1/0": 0.22}, "window": [0.34, 1.14], "at_the_core": {"0/−2": 0.97}, "binding_eV_with_the_Fermi_level_at_the_window's_ends": [0.6]}, "HSE06": {"crystal's_gap": 2.23, "in_the_perfect_crystal": {"+1/0": 0.7}, "window": [0.37, 1.59], "at_the_core": {"0/−2": 1.36}, "binding_eV_with_the_Fermi_level_at_the_window's_ends": [0.22]}}, "structures_in_r²SCAN": {"about": "Of the main states. Atoms are given in Å from the guest, with z along the line, and at the core y normal to {001}. The crystal's nearest neighbours are 2.36 Å apart. An interstitial's clean site is the six nearest atoms of the clean cell. A Löwdin charge depends on its basis, and suits only a comparison of the two places.", "clean_core": {"period_ang": 3.86, "in_7.71_ang_of_line": {"rings_of_3_4_5_or_7_atoms": {"5": 4, "7": 4}, "atoms_without_their_four_usual_neighbours": {"P bonded to 3 Ga and 1 P": 4}}, "shortest_and_longest_bonds_ang": {"Ga–P": [2.26, 2.55], "P–P": [2.24, 2.24]}, "least_and_greatest_bond_angle_deg": [94, 128]}, "at_the_core": {"ang_from_the_core's_middle": 3.3, "side": "away from the extra half-plane (stretched)", "clean_site's_Voronoi_volume_percent_over_the_crystal's": 12.5, "nearest_atoms": "3 P + 2 Ga at 2.23–2.38 Å", "host_atoms_that_moved_over_0.3_bonds": 0, "Lowdin_charge_e": 0.54, "moment_added_to_the_cell_muB": 0.0, "atoms": ["Ni 0.00 0.00 0.00", "P -1.06 -1.96 0.00", "Ga -1.29 -0.47 -1.92", "Ga -1.29 -0.47 1.92", "P 1.27 0.92 1.78", "P 1.27 0.92 -1.79", "Ga 1.74 2.38 0.00", "Ga 0.96 -3.36 0.00", "P 2.98 -1.98 0.00", "Ga 3.14 -0.54 1.90", "Ga 3.14 -0.54 -1.90", "P -3.36 0.89 1.94", "P -3.36 0.89 -1.94", "P 0.11 4.12 0.00"]}, "in_the_perfect_crystal": {"nearest_atoms": "3 P + 3 Ga at 2.26–2.43 Å", "host_atoms_that_moved_over_0.3_bonds": 0, "Lowdin_charge_e": 0.52, "moment_added_to_the_cell_muB": 0.0, "relaxation_volume_from_the_cell's_pressure_ang3": 6.0, "atoms": ["Ni 0.00 0.00 0.00", "P -0.36 1.07 1.96", "P -0.36 1.07 -1.96", "P 0.77 -2.12 0.00", "Ga -0.40 -1.35 1.98", "Ga -1.55 1.87 0.00", "Ga -0.40 -1.35 -1.98", "P 2.96 1.05 0.00", "Ga 1.87 1.85 1.94", "Ga 1.87 1.85 -1.94", "Ga 2.99 -1.32 0.00", "P -2.62 -2.12 1.94", "P -2.62 -2.12 -1.94", "P -3.74 1.05 0.00", "Ga -3.71 -1.31 0.00"]}}, "notes_on_the_results": {"doubts": ["So whatever happens over about 5 Å from a core may owe more to the cell than to a lone dislocation."]}, "run_times": ["r²SCAN relaxation of the host alone in the dipole's cell, with a search for lower electronic states, in our DFT code (560 atoms): 37 s on one H200.", "a search of a defect's sites and shapes, with the learned potential PET-OMat, 2 runs (560 to 576 atoms): 198 to 232 s each on 16 vCPUs (AMD EPYC, Intel Xeon).", "r²SCAN relaxation of the defect in the dipole's cell, with a search for lower electronic states, in our DFT code, 28 runs (561 atoms): 60 to 184 s each on one H100.", "relaxations with a learned potential, and not DFT, 15 runs (561 to 577 atoms): 7 to 19 s each on one shared H100.", "r²SCAN relaxation of the host after the guest has left, in the dipole's cell, with a search for lower electronic states, in our DFT code, 3 runs (560 atoms): 62 to 225 s each on one H100.", "HSE06 single point of the defect in the dipole's cell, with a search for lower electronic states, in our DFT code, 5 runs (561 atoms): 122 to 294 s each on one H100.", "HSE06 single point of the host alone in the dipole's cell, with a search for lower electronic states, in our DFT code (560 atoms): 84 s on one H200.", "r²SCAN relaxation of carriers that the clean core traps, in the dipole's cell, with a search for lower electronic states, in our DFT code, 2 runs (560 atoms): 68 to 69 s each on one H200.", "dielectric-dependent r²SCAN hybrid single point of the defect in the dipole's cell, with a search for lower electronic states, in our DFT code (561 atoms): 140 s on one H100.", "dielectric-dependent r²SCAN hybrid single point of the host alone in the dipole's cell, with a search for lower electronic states, in our DFT code (560 atoms): 104 s on one H200.", "r²SCAN relaxation of the host alone in the perfect supercell, with a search for lower electronic states, in our DFT code (576 atoms): 35 s on one H200.", "r²SCAN relaxation of the defect in the perfect supercell, with a search for lower electronic states, in our DFT code, 9 runs (577 atoms): 55 to 175 s each on one H200.", "r²SCAN relaxation of the defect in the perfect supercell, with a search for lower electronic states, in our DFT code, 4 runs (577 atoms): 59 to 118 s each on one H100.", "HSE06 single point of the defect in the perfect supercell, with a search for lower electronic states, in our DFT code, 2 runs (577 atoms): 114 to 336 s each on one H200.", "HSE06 single point of the host alone in the perfect supercell, with a search for lower electronic states, in our DFT code (576 atoms): 79 s on one H200.", "dielectric-dependent r²SCAN hybrid single point of the defect in the perfect supercell, with a search for lower electronic states, in our DFT code (577 atoms): 140 s on one H200.", "dielectric-dependent r²SCAN hybrid single point of the host alone in the perfect supercell, with a search for lower electronic states, in our DFT code (576 atoms): 112 s on one H200."]}